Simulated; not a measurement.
{"material": "amorphous SiO₂/largely crystalline HfO₂ with an oxide layer of 50% Ba and 50% Pa", "family": "dipole layers between amorphous silica and largely crystalline hafnia", "design": {"dopant": "Ba", "codopant": "Pa", "share": 50}, "added_cations_1e14_per_cm2": {"Ba": 3.63, "Pa": 3.63}, "method": "Learned potentials made this structure. NEP89 quenched the two films, and PET-MAD relaxed them, and then, with every mass set to 25 u, melted the middle of the stack at 5000 K, held it at 3200 K for 4.5 ps, cooled it to 1400 K in 9 ps and then to 100 K, and relaxed it. r²SCAN at 500 eV (PAW, Γ point, dipole correction) then relaxed it for up to 12 steps, towards 0.12 eV/Å. Atoms tagged 0 stayed where the potentials put them, and those tagged 2 moved as one body. The undoped stacks' and crystalline oxides' values were calculated beforehand in the DFT code, with the same PAW files. A threshold shift is the vacuum step of a blank, which is the same stack with a layer of HfO₂, less this stack's.", "check_against_measurements": "This method missed its check: for six elements, differences between mean shifts were 0.32 V off, where 0.25 was allowed and predicting no change gives 0.44. That supports a large change's direction, and not its size. The other quantities are unchecked. No measured shift was compared for Ba. No measured shift was compared for Pa.", "limits": "There is no silicon channel, gate metal or fixed charge, and the layer was put at the interface by hand. The potentials have no explicit long-range electrostatics. PET-MAD's energies favour large dipoles more than r²SCAN's do, so it probably exaggerates differences between layers. The slab's free faces can set its gap. The melt's height is fixed by an assumed volume for each oxide, which the added thickness mostly repeats.", "note": "This is one small glass. Its step scatters from glass to glass by 0.6 to 1.2 V, depending on the layer, so only the mean of many is a prediction. A state's shares are as the DFT code divides it among the atoms, and another division would give other shares.", "zero_of_the_shifts": "The blank only adds HfO₂ to HfO₂, which should shift nothing, yet its vacuum step lies 0.26 ± 0.05 V from that of the stack with no layer, for an unknown cause. So the zero of these shifts is unsure by about that much, and those from the blank were mostly more negative than the measured ones.", "threshold_shift_of_all_cells_V": {"mean": -0.665, "standard_error": 0.073, "cells": 128, "mean_from_the_stack_with_no_layer": -0.401}, "r2SCAN": {"vacuum_step_hafnia_less_silica_eV": -1.396, "slab_gap_eV": 2.705, "highest_filled_state_shares": {"O": 0.92, "Si": 0.04, "Hf": 0.0, "Ba": 0.01, "Pa": 0.03}, "lowest_empty_state_shares": {"O": 0.12, "Si": 0.0, "Hf": 0.01, "Ba": 0.0, "Pa": 0.87}, "threshold_shift_V": -0.226, "largest_force_left_eV_per_angstrom": 0.919, "dopants": {"Ba": {"effective_coordination_number": 7.12, "oxygen_bond_angstrom": 2.828, "share_of_its_oxygens_on_Si": 0.54, "share_of_its_oxygens_on_Hf": 0.39}, "Pa": {"effective_coordination_number": 5.64, "oxygen_bond_angstrom": 2.197, "share_of_its_oxygens_on_Si": 0.33, "share_of_its_oxygens_on_Hf": 0.54}}, "Si_O_Si_bridges": 42, "oxygens_on_one_Si": 12, "O_O_bonds": 0}, "structure_from_the_learned_potentials": {"cell_angstrom": [10.5, 10.5, 30.0], "elements": "O Si O Si O O O Si Si Si Si O O O O O O O Si O O O O O O O O Si Si O O O Si Si Si Si O O O O O Si O Si Si O O Si O O O Si Si Si O O Si O O O O O O O O O O Si Si O O Si O O O O Hf O Hf O Hf O O O O O O O Hf O O O O Hf O Hf Hf Hf Hf Hf O O O O O O O O Hf Hf O O O O O O O O Hf Hf O O Hf O Hf O O Hf O Hf O Hf O O Hf O Hf O Hf Hf O Hf O O Ba Pa O O O O O O Ba O Ba Pa O O O O O O O Pa Pa Ba", "tags": "1110001101110111100011001101110100101100111100011110000000010000010000011221121111111212211212212211222212111121112221121222222221121121221211221111111111111111111111", "positions_angstrom": [[8.24, 6.0, 12.372], [3.783, 0.894, 12.047], [6.719, 2.395, 10.187], [8.991, 2.382, 6.551], [5.299, 9.043, 7.45], [9.316, 6.219, 5.465], [7.471, 1.32, 12.526], [9.056, 4.848, 16.134], [4.609, 7.704, 8.033], [0.714, 5.51, 10.533], [6.489, 2.359, 11.82], [1.743, 9.595, 9.64], [9.418, 9.768, 7.812], [7.462, 5.28, 16.365], [7.242, 5.257, 10.014], [1.44, 6.96, 10.313], [4.131, 5.276, 9.912], [3.86, 3.095, 8.338], [1.38, 1.75, 6.91], [6.755, 5.609, 5.457], [2.959, 0.615, 13.385], [4.702, 7.752, 9.653], [10.026, 8.776, 5.464], [5.055, 3.831, 6.198], [6.662, 3.928, 12.279], [8.793, 0.768, 10.083], [8.08, 2.36, 7.905], [4.408, 6.62, 10.824], [9.614, 5.853, 13.242], [0.269, 5.337, 12.143], [10.437, 7.407, 7.662], [9.423, 4.794, 14.502], [5.292, 5.45, 6.131], [2.692, 6.386, 6.482], [2.469, 0.533, 9.476], [8.342, 5.941, 9.09], [5.804, 6.452, 11.672], [9.797, 5.559, 9.741], [0.071, 2.704, 6.823], [8.96, 0.892, 5.846], [1.759, 4.396, 9.898], [6.106, 4.944, 17.21], [3.417, 7.149, 11.95], [1.107, 8.506, 10.668], [9.948, 10.167, 6.314], [8.339, 5.241, 7.65], [8.464, 3.611, 5.632], [7.668, 1.482, 9.226], [9.376, 3.367, 16.719], [1.289, 8.996, 12.185], [4.895, 2.06, 12.05], [4.161, 2.634, 6.816], [5.199, 0.071, 7.965], [8.218, 5.172, 6.031], [0.951, 0.298, 6.312], [2.693, 2.35, 6.144], [10.4, 7.28, 6.032], [2.547, 5.174, 7.575], [3.906, 0.121, 8.943], [10.028, 8.64, 10.208], [8.208, 7.57, 8.931], [5.4, 6.366, 7.498], [3.919, 6.022, 5.448], [6.625, 0.3, 8.672], [1.715, 1.569, 8.473], [2.604, 1.267, 10.911], [4.995, 1.237, 6.839], [9.597, 8.398, 8.662], [3.162, 4.442, 8.903], [3.12, 7.67, 7.376], [1.366, 6.71, 5.63], [6.981, 5.34, 11.614], [3.692, 8.138, 19.459], [1.799, 9.719, 24.548], [1.8, 6.221, 24.552], [6.046, 0.947, 18.869], [2.082, 4.452, 20.472], [1.797, 2.719, 24.549], [4.933, 9.669, 19.051], [8.775, 1.156, 18.386], [1.89, 1.046, 20.593], [0.588, 6.143, 20.912], [9.961, 6.006, 16.864], [3.133, 6.165, 20.815], [0.748, 1.114, 18.989], [4.204, 4.471, 22.539], [0.864, 4.282, 18.856], [9.454, 4.477, 22.538], [2.95, 7.97, 24.124], [3.326, 0.355, 19.38], [5.95, 2.792, 20.824], [9.457, 7.969, 22.539], [9.255, 7.994, 19.129], [2.946, 0.97, 24.121], [6.725, 0.972, 22.735], [10.007, 6.122, 19.076], [0.364, 9.719, 23.019], [5.615, 6.221, 23.023], [1.919, 7.738, 20.359], [7.623, 8.093, 20.53], [9.45, 0.976, 22.536], [1.479, 4.471, 22.734], [9.49, 9.723, 24.487], [9.488, 2.724, 24.489], [5.943, 6.186, 20.949], [9.492, 6.221, 24.494], [6.312, 8.031, 18.966], [8.532, 9.946, 20.394], [9.902, 9.906, 18.703], [7.446, 4.496, 20.554], [6.729, 4.472, 22.733], [5.404, 3.54, 16.869], [3.131, 2.699, 20.485], [4.96, 8.449, 14.214], [4.2, 0.971, 22.539], [7.051, 6.221, 24.552], [4.241, 9.722, 24.496], [0.632, 2.758, 20.92], [2.418, 0.2, 17.141], [8.196, 0.972, 24.12], [1.02, 9.624, 20.813], [4.241, 6.218, 24.492], [8.2, 7.97, 24.123], [1.484, 7.97, 22.733], [2.946, 4.469, 24.123], [7.048, 2.723, 24.55], [6.731, 7.97, 22.735], [5.611, 2.722, 23.022], [7.05, 9.72, 24.549], [7.27, 1.038, 20.476], [3.072, 2.162, 17.394], [5.612, 9.72, 23.024], [4.321, 9.83, 17.175], [1.131, 9.314, 17.801], [0.361, 2.721, 23.02], [3.578, 4.663, 18.91], [8.198, 4.472, 24.122], [1.475, 0.97, 22.732], [9.897, 2.781, 19.056], [0.363, 6.222, 23.023], [7.204, 0.699, 15.786], [4.726, 6.366, 19.4], [4.206, 7.976, 22.542], [4.238, 2.72, 24.491], [2.213, 5.208, 16.682], [0.301, 8.536, 15.442], [9.828, 10.124, 14.37], [1.373, 6.898, 18.67], [6.268, 4.764, 18.872], [6.015, 9.77, 20.927], [2.117, 9.784, 15.388], [8.797, 4.497, 18.983], [6.531, 8.513, 16.151], [9.777, 7.291, 13.943], [6.912, 9.393, 11.319], [3.202, 8.791, 13.471], [4.463, 9.94, 11.748], [9.147, 9.427, 16.853], [5.089, 6.218, 17.225], [8.474, 2.656, 20.557], [0.452, 1.144, 16.362], [1.875, 7.271, 14.923], [8.425, 6.255, 20.653], [9.021, 1.115, 15.939], [4.542, 2.652, 18.736], [10.258, 0.979, 12.126]]}, "structure_after_r2SCAN": {"cell_angstrom": [10.5, 10.5, 30.0], "elements": "O Si O Si O O O Si Si Si Si O O O O O O O Si O O O O O O O O Si Si O O O Si Si Si Si O O O O O Si O Si Si O O Si O O O Si Si Si O O Si O O O O O O O O O O Si Si O O Si O O O O Hf O Hf O Hf O O O O O O O Hf O O O O Hf O Hf Hf Hf Hf Hf O O O O O O O O Hf Hf O O O O O O O O Hf Hf O O Hf O Hf O O Hf O Hf O Hf O O Hf O Hf O Hf Hf O Hf O O Ba Pa O O O O O O Ba O Ba Pa O O O O O O O Pa Pa Ba", "tags": "1110001101110111100011001101110100101100111100011110000000010000010000011221121111111212211212212211222212111121112221121222222221121121221211221111111111111111111111", "positions_angstrom": [[8.248, 6.14, 12.008], [3.682, 1.038, 12.108], [6.735, 2.35, 10.256], [8.991, 2.382, 6.551], [5.299, 9.043, 7.45], [9.316, 6.219, 5.465], [7.392, 1.579, 12.787], [8.376, 4.676, 15.314], [4.609, 7.704, 8.033], [0.744, 5.423, 10.356], [6.428, 2.478, 11.85], [1.752, 9.583, 9.571], [9.418, 9.768, 7.812], [6.766, 5.021, 15.208], [7.138, 5.235, 9.872], [1.474, 6.879, 10.208], [4.072, 5.29, 9.956], [3.86, 3.095, 8.338], [1.38, 1.75, 6.91], [6.755, 5.609, 5.457], [2.754, 0.872, 13.396], [4.603, 7.775, 9.647], [10.026, 8.776, 5.464], [5.055, 3.831, 6.198], [6.616, 4.056, 12.221], [8.781, 0.764, 10.17], [8.08, 2.36, 7.905], [4.315, 6.673, 10.834], [9.578, 5.646, 12.792], [0.319, 5.039, 11.913], [10.437, 7.407, 7.662], [9.108, 4.491, 13.856], [5.292, 5.45, 6.131], [2.692, 6.386, 6.482], [2.472, 0.529, 9.455], [8.342, 5.941, 9.09], [5.756, 6.521, 11.614], [9.788, 5.522, 9.678], [0.071, 2.704, 6.823], [8.96, 0.892, 5.846], [1.751, 4.285, 9.791], [5.361, 4.905, 16.038], [3.348, 7.171, 11.982], [1.172, 8.443, 10.579], [9.948, 10.167, 6.314], [8.339, 5.241, 7.65], [8.464, 3.611, 5.632], [7.687, 1.453, 9.248], [8.631, 3.243, 15.982], [1.378, 8.951, 12.069], [4.848, 2.163, 12.082], [4.161, 2.634, 6.816], [5.199, 0.071, 7.965], [8.218, 5.172, 6.031], [0.951, 0.298, 6.312], [2.693, 2.35, 6.144], [10.4, 7.28, 6.032], [2.547, 5.174, 7.575], [3.906, 0.121, 8.943], [10.084, 8.58, 10.188], [8.208, 7.57, 8.931], [5.4, 6.366, 7.498], [3.919, 6.022, 5.448], [6.625, 0.3, 8.672], [1.715, 1.569, 8.473], [2.588, 1.32, 10.864], [4.995, 1.237, 6.839], [9.597, 8.398, 8.662], [3.162, 4.442, 8.903], [3.12, 7.67, 7.376], [1.366, 6.71, 5.63], [6.902, 5.416, 11.452], [3.032, 8.358, 18.052], [1.045, 9.92, 23.37], [1.046, 6.422, 23.374], [5.344, 1.17, 17.657], [1.388, 4.729, 19.322], [1.044, 2.92, 23.37], [4.278, 9.882, 17.585], [8.058, 1.188, 17.631], [1.261, 1.288, 19.455], [-0.062, 6.422, 19.708], [8.976, 6.076, 15.939], [2.378, 6.507, 19.44], [0.13, 1.385, 17.78], [3.45, 4.673, 21.361], [0.104, 4.499, 17.795], [8.7, 4.678, 21.359], [2.196, 8.171, 22.946], [2.749, 0.641, 18.234], [5.154, 2.937, 19.668], [8.704, 8.17, 21.361], [8.513, 8.147, 18.139], [2.192, 1.171, 22.943], [5.971, 1.173, 21.557], [9.21, 6.236, 18.081], [-0.39, 9.92, 21.841], [4.861, 6.422, 21.845], [1.198, 8.064, 18.814], [6.817, 8.243, 19.454], [8.697, 1.177, 21.358], [0.725, 4.673, 21.556], [8.736, 9.924, 23.309], [8.734, 2.925, 23.31], [5.159, 6.374, 19.737], [8.738, 6.422, 23.316], [5.626, 8.219, 17.762], [7.777, 10.036, 19.511], [9.269, 10.093, 18.008], [6.643, 4.638, 19.441], [5.975, 4.674, 21.555], [4.527, 3.595, 15.686], [2.396, 2.95, 19.386], [5.076, 8.418, 13.825], [3.446, 1.172, 21.36], [6.297, 6.422, 23.373], [3.487, 9.923, 23.318], [-0.096, 2.892, 19.783], [1.519, 0.63, 16.043], [7.442, 1.173, 22.942], [0.219, 9.869, 19.642], [3.487, 6.42, 23.314], [7.446, 8.171, 22.944], [0.73, 8.172, 21.554], [2.193, 4.67, 22.944], [6.294, 2.924, 23.371], [5.977, 8.171, 21.556], [4.857, 2.923, 21.844], [6.296, 9.921, 23.371], [6.562, 1.162, 19.294], [2.282, 2.482, 16.349], [4.858, 9.921, 21.845], [3.371, 10.11, 15.867], [0.711, 9.524, 17.132], [-0.393, 2.923, 21.841], [2.86, 4.837, 17.76], [7.444, 4.673, 22.944], [0.721, 1.172, 21.554], [9.135, 2.939, 18.046], [-0.391, 6.423, 21.845], [6.502, 0.09, 15.254], [4.026, 6.57, 18.122], [3.452, 8.178, 21.363], [3.484, 2.922, 23.313], [1.638, 4.923, 15.437], [0.012, 8.298, 15.128], [8.874, 9.633, 13.633], [0.474, 7.096, 17.249], [5.508, 4.729, 17.702], [5.229, 9.953, 19.701], [1.15, 9.835, 14.477], [8.027, 4.656, 17.956], [6.833, 7.894, 15.412], [10.079, 6.93, 13.568], [6.883, 9.407, 11.626], [3.206, 8.88, 13.524], [4.345, 10.074, 11.875], [8.866, 9.558, 16.125], [4.537, 6.297, 16.041], [7.669, 2.846, 19.532], [-0.227, 1.324, 14.971], [1.908, 7.454, 14.768], [7.633, 6.402, 19.605], [8.223, 0.874, 14.877], [3.851, 2.82, 17.695], [10.54, 0.794, 12.198]]}, "run_times": ["melt and quench of 2 cells with the learned potential PET-MAD, 64 runs (166 atoms): 2,533 to 7,048 s each on 4 vCPUs (AMD EPYC, Intel Xeon).", "r²SCAN relaxation, 128 runs (166 atoms): 292 to 1,799 s each on 16 vCPUs (AMD EPYC, Intel Xeon).", "HSE06 single point, 4 runs (166 atoms): 450 to 884 s each on 16 vCPUs (AMD EPYC, Intel Xeon)."]}